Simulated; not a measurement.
{"formula": "Ba3B10O17Br2", "space_group": "C2/c", "property": "band gap", "method": {"name": "HSE06, without phonons or spin–orbit coupling, but for the values that name the coupling", "program": "dft", "known_error": "In our tests on crystals other than halides to which it gave 4 to 6 eV, HSE06 missed 14 measured band gaps by 0.4 eV on average, nearly always too narrow, and 28 edges of absorption by as much, either way."}, "structure": {"cell": {"a": 11.688, "b": 6.669, "c": 22.548, "beta": 102.76}, "sites": [["Ba", "4e", 0, 0.1481, 0.25], ["Ba", "8f", 0.1132, 0.2808, 0.0557], ["B", "8f", 0.0244, 0.3324, 0.8093], ["B", "8f", 0.0318, 0.2211, 0.9129], ["B", "8f", 0.113, 0.4426, 0.3923], ["B", "8f", 0.1641, 0.087, 0.4276], ["B", "8f", 0.1791, 0.1779, 0.5708], ["O", "4e", 0, 0.727, 0.25], ["O", "8f", 0.0038, 0.1876, 0.8485], ["O", "8f", 0.0543, 0.4314, 0.9295], ["O", "8f", 0.0617, 0.1381, 0.5586], ["O", "8f", 0.0713, 0.4844, 0.3275], ["O", "8f", 0.0841, 0.2268, 0.4017], ["O", "8f", 0.1405, 0.1044, 0.9417], ["O", "8f", 0.2175, 0.3625, 0.5553], ["O", "8f", 0.2422, 0.469, 0.409], ["Br", "8f", 0.2252, 0.4223, 0.1943]], "relaxed_in": "r²SCAN", "starting_structure": "a measured one from the Crystallography Open Database"}, "values": {"band_gap_eV": 5.85, "gap_type": "direct", "valence_top_at": "Γ", "conduction_bottom_at": "Γ", "least_direct_gap_eV": 5.85, "band_gap_with_spin_orbit_eV": 5.8}, "ground_state": {"method": "r²SCAN", "program": "dft", "energy_above_hull_meV_per_atom": 0, "band_gap_eV": 5.18, "magnetic_order": "none"}, "notes_on_the_results": {"notes": ["The gap with spin–orbit coupling is HSE06's, less the 0.05 eV that the coupling takes from the gap in r²SCAN on this structure."]}, "run_times": {"this_property": ["HSE06 single point with band energies (64 atoms, 9 k-points, bands at 5 k-points): 33 s on 32 vCPUs (AMD EPYC).", "r²SCAN+SOC single point with band energies (64 atoms, 12 k-points, with a search for the band edges over many further k-points): 48 s on 16 vCPUs (AMD EPYC).", "Together these used 30 vCPU-minutes.", "Of these, the runs added for a study of the band edges with spin–orbit coupling (methods run: r²SCAN+SOC) used 13 vCPU-minutes.", "A calculation may also rest on runs that weren't added for it."]}}